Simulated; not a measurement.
{"material": "TiAl(101) on HfO₂(210) (polar orthorhombic hafnia structure)", "family": "metal films on oxides and halides", "design": {"metal": "TiAl(101)", "substrate": "o-HfO2(210)"}, "interface": "TiAl(101) on HfO₂(210) (polar orthorhombic hafnia structure)", "metal_structure": "L1₀", "model": "A clean film on a clean face, at 0 K. It is strained to a common cell with at least six of its atoms to a layer, and never to a smaller one or a multiple of that, even where the two lattices match, so it usually meets the face at many different sites. The work of adhesion is the work to part them, or twice the metal's surface energy if that is less. The contact angle follows from it by the Young–Dupré equation.", "method": "r²SCAN+rVV10 with PAW at 450 eV, in the DFT code. The learned potential PET-MAD searched for the face's reconstruction and the film's placing, and DFT relaxed the lowest that it found, with the ceramic's lower half held and the film's outer layers rigid. There is no dipole correction. Each material's crystal and surface energy, and an insulator's band edges, were calculated once beforehand, and aren't among this design's timed runs.", "check_against_measurements": {"summary": "The work of adhesion was compared with published wetting, mostly read at second hand (Harding 1970, Ogino 1973, Li 1992, Gladkikh 2015, and others). Nearly all is of liquid drops, whose works were divided by 0.78, the median ratio of the liquids' measured tensions to the calculated surface energies. On 46 pairs, changes were 0.73 J/m² off, against 0.84 for predicting none, but changes of substrate alone were no better than predicting none, and Fe, Co and Ni on silica came out about 1 J/m² too low. So the least change is supported only for a change of metal. A single contact angle, fitted to all pairs, does better, at 0.60. Pairs that reacted in the laboratory were left out, though some are allowed here, such as Ti on MgO. The angle was not scored, and the height and the barrier are unchecked. Three pairs that were found later, on Y₂O₃ and BaTiO₃, were missed by 0.4 to 0.6 J/m², and leave those figures nearly as they are. Only 16 of the listed crystals were compared, so the rest are unchecked, as are films of Sb, Bi and compounds.", "properties": {"work of adhesion": {"bar": "missed, with an error in a change of 0.73 J/m² where at most 0.45 was allowed, and 73% of signs right where 80% were needed", "least_change_taken_as_resolved": "0.8 J/m²"}}, "failed": {"a work of adhesion's change between two substrates": "an error in a change of 0.68 J/m², against a bar of 0.45 and 0.60 for predicting no change"}}, "warnings": ["The film is perfectly ordered, and none of its elements is let gather at a face. Its contact angle is only formal."], "work_of_adhesion_J_per_m2": 1.96, "work_to_part_J_per_m2": 1.96, "work_to_part_before_sides_relax_J_per_m2": 2.95, "work_to_part_by_PET_MAD_J_per_m2": 1.73, "contact_angle_degrees": 92, "metal_surface_energy_J_per_m2": 2.05, "ceramic_surface_energy_mean_of_both_faces_J_per_m2": 1.91, "first_layer_above_highest_ceramic_atom_angstrom": 1.91, "first_layer_to_nearest_ceramic_atom": {"Al–O": {"least_angstrom": 3.4, "mean_angstrom": 3.5}, "Al–Hf": {"least_angstrom": 2.89, "mean_angstrom": 3.24}, "Ti–O": {"least_angstrom": 1.92, "mean_angstrom": 1.99}, "Ti–Hf": {"least_angstrom": 3.06, "mean_angstrom": 3.08}}, "in_the_top_angstrom_of_a_cell_of_the_bare_face": "4 O and 2 Hf", "area_angstrom2": 57.1, "film_principal_strains": [0.0227, 0.0082], "angle_as_laid_between_film_shortest_in_plane_bond_and_face_shortest_repeat_degrees": 90.0, "k_mesh": [5, 2, 1], "electron_barrier_with_HSE06_edges_eV": 1.81, "ceramic_HSE06_gap_on_its_mesh_eV": 6.14, "barrier_range_over_the_middle_atoms_eV": 0.6, "barrier_definition": "The bulk's HSE06 conduction edge, lined up on the electrostatic potential at the slab's middle atoms, less the slab's r²SCAN+rVV10 Fermi level. The range is the span of those atoms' line-ups. That span is between single sites of a thin, relaxed slab, and isn't the mean's error. In 173 test designs the innermost atoms alone moved the mean by at most about 0.25 eV.", "bulk_HSE06_and_r2SCAN_edges_seconds_on_16_CPUs": 103, "crystals": ["HfO₂ is indexed in Pca21, with a = 5.230 Å, b = 5.018 Å, c = 5.045 Å, as DFT relaxed it. It started from the Materials Project's entry mp-685097, which PET-MAD relaxed first.", "TiAl is indexed in P4/mmm, with a = 2.806 Å, c = 4.057 Å, as DFT relaxed it. It started from the Materials Project's entry mp-1953, which PET-MAD relaxed first."], "structure_relaxed_by_PET_MAD": {"cell_angstrom": [[0.0, 5.045, 0.0], [-11.317, 0.0, 0.0], [0.0, 0.0, 28.698]], "elements": ["O", "Hf", "Hf", "O", "O", "O", "O", "O", "O", "Hf", "Hf", "O", "O", "Hf", "Hf", "O", "O", "O", "O", "O", "O", "Hf", "Hf", "O", "O", "Hf", "Hf", "O", "O", "O", "O", "O", "O", "Hf", "Hf", "O", "O", "Hf", "Hf", "O", "O", "O", "O", "O", "O", "Hf", "Hf", "O", "Ti", "Ti", "Ti", "Ti", "Al", "Al", "Al", "Al", "Ti", "Ti", "Ti", "Ti", "Al", "Al", "Al", "Al", "Ti", "Ti", "Ti", "Ti", "Al", "Al", "Al", "Al", "Ti", "Ti", "Ti", "Ti", "Al", "Al", "Al", "Al"], "positions_angstrom": [[-1.118, 0.884, 5.508], [-11.105, 2.067, 6.302], [-5.376, 0.134, 6.146], [-6.917, 1.157, 5.5], [-3.79, 1.349, 6.277], [-3.675, 3.916, 6.505], [-9.489, 0.938, 6.467], [-9.478, 3.449, 6.583], [-6.132, 3.438, 6.861], [-7.842, 2.287, 6.874], [-2.191, 0.112, 7.008], [-0.951, 3.43, 7.223], [-5.636, 0.897, 7.959], [-4.301, 2.605, 7.928], [-9.731, 4.888, 8.193], [-0.27, 0.979, 8.012], [-8.145, 1.214, 8.583], [-8.065, 3.75, 8.79], [-2.804, 1.268, 8.686], [-2.764, 3.77, 8.994], [-10.512, 3.242, 9.258], [-1.077, 2.526, 9.221], [-6.578, 0.004, 9.523], [-5.469, 3.215, 9.529], [-9.94, 0.712, 10.214], [-8.8, 2.47, 10.291], [-2.95, 0.048, 10.537], [-4.835, 0.787, 10.481], [-1.237, 1.162, 10.727], [-1.286, 3.745, 11.235], [-7.298, 1.221, 11.027], [-7.146, 3.724, 11.41], [-3.863, 3.629, 11.899], [-5.504, 2.412, 11.513], [-10.982, -0.021, 11.73], [-9.879, 3.246, 11.864], [-3.119, 1.048, 12.512], [-1.874, 2.6, 12.842], [-7.434, 4.911, 13.038], [-9.259, 0.697, 12.856], [-5.822, 1.127, 13.114], [-5.881, 3.731, 13.979], [-0.406, 1.239, 13.135], [-0.296, 3.635, 14.009], [-8.489, 3.553, 14.233], [-10.03, 2.337, 13.754], [-4.255, 4.906, 13.695], [-2.933, 3.464, 14.322], [-8.708, 8.794, 16.14], [-11.575, 8.763, 16.003], [-14.397, 8.756, 16.234], [-17.234, 8.77, 16.0], [-7.319, 6.163, 16.344], [-10.159, 6.214, 16.424], [-12.996, 6.181, 16.386], [-15.804, 6.133, 16.393], [-8.738, 5.244, 18.633], [-11.567, 5.224, 18.605], [-14.396, 5.243, 18.657], [-17.233, 5.198, 18.598], [-7.322, 7.755, 18.518], [-10.158, 7.784, 18.548], [-12.965, 7.767, 18.545], [-15.83, 7.762, 18.542], [-8.739, 6.866, 20.89], [-11.569, 6.866, 20.89], [-14.398, 6.866, 20.89], [-17.227, 6.866, 20.89], [-7.325, 9.388, 20.89], [-10.154, 9.388, 20.89], [-12.983, 9.388, 20.89], [-15.812, 9.388, 20.89], [-8.739, 8.499, 23.198], [-11.569, 8.499, 23.198], [-14.398, 8.499, 23.198], [-17.227, 8.499, 23.198], [-7.325, 5.976, 23.198], [-10.154, 5.976, 23.198], [-12.983, 5.976, 23.198], [-15.812, 5.976, 23.198]]}, "structure_relaxed_by_DFT": {"cell_angstrom": [[0.0, 5.045, 0.0], [-11.317, 0.0, 0.0], [0.0, 0.0, 28.698]], "elements": ["O", "Hf", "Hf", "O", "O", "O", "O", "O", "O", "Hf", "Hf", "O", "O", "Hf", "Hf", "O", "O", "O", "O", "O", "O", "Hf", "Hf", "O", "O", "Hf", "Hf", "O", "O", "O", "O", "O", "O", "Hf", "Hf", "O", "O", "Hf", "Hf", "O", "O", "O", "O", "O", "O", "Hf", "Hf", "O", "Ti", "Ti", "Ti", "Ti", "Al", "Al", "Al", "Al", "Ti", "Ti", "Ti", "Ti", "Al", "Al", "Al", "Al", "Ti", "Ti", "Ti", "Ti", "Al", "Al", "Al", "Al", "Ti", "Ti", "Ti", "Ti", "Al", "Al", "Al", "Al"], "positions_angstrom": [[-1.118, 0.884, 5.508], [-11.105, 2.067, 6.302], [-5.376, 0.134, 6.146], [-6.917, 1.157, 5.5], [-3.79, 1.349, 6.277], [-3.675, 3.916, 6.505], [-9.489, 0.938, 6.467], [-9.478, 3.449, 6.583], [-6.132, 3.438, 6.861], [-7.842, 2.287, 6.874], [-2.191, 0.112, 7.008], [-0.951, 3.43, 7.223], [-5.636, 0.897, 7.959], [-4.301, 2.605, 7.928], [-9.731, 4.888, 8.193], [-0.27, 0.979, 8.012], [-8.145, 1.214, 8.583], [-8.065, 3.75, 8.79], [-2.804, 1.268, 8.686], [-2.764, 3.77, 8.994], [-10.512, 3.242, 9.258], [-1.077, 2.526, 9.221], [-6.578, 0.004, 9.523], [-5.469, 3.215, 9.529], [-9.917, 0.691, 10.193], [-8.787, 2.465, 10.306], [-2.954, 0.043, 10.557], [-4.834, 0.798, 10.468], [-1.198, 1.089, 10.647], [-1.285, 3.692, 11.231], [-7.282, 1.247, 10.988], [-7.141, 3.752, 11.402], [-3.86, 3.648, 11.883], [-5.514, 2.429, 11.544], [-10.975, -0.05, 11.715], [-9.866, 3.219, 11.84], [-3.121, 1.086, 12.471], [-1.868, 2.618, 12.882], [-7.449, 4.89, 13.097], [-9.25, 0.684, 12.798], [-5.836, 1.118, 13.082], [-5.842, 3.7, 13.898], [-0.406, 1.234, 13.068], [-0.261, 3.638, 13.945], [-8.48, 3.498, 14.192], [-10.035, 2.298, 13.741], [-4.266, 4.953, 13.68], [-2.887, 3.591, 14.291], [-8.685, 8.771, 16.11], [-11.6, 8.729, 15.973], [-14.373, 8.696, 16.207], [-17.238, 8.691, 15.944], [-7.323, 6.114, 16.265], [-10.154, 6.178, 16.385], [-12.981, 6.169, 16.335], [-15.801, 6.078, 16.357], [-8.737, 5.228, 18.597], [-11.568, 5.214, 18.569], [-14.396, 5.238, 18.62], [-17.238, 5.163, 18.56], [-7.32, 7.738, 18.456], [-10.16, 7.774, 18.508], [-12.964, 7.755, 18.509], [-15.835, 7.747, 18.49], [-8.741, 6.867, 20.834], [-11.57, 6.867, 20.834], [-14.4, 6.867, 20.834], [-17.229, 6.867, 20.834], [-7.326, 9.389, 20.834], [-10.156, 9.389, 20.834], [-12.985, 9.389, 20.834], [-15.814, 9.389, 20.834], [-8.741, 8.499, 23.142], [-11.57, 8.499, 23.142], [-14.4, 8.499, 23.142], [-17.229, 8.499, 23.142], [-7.326, 5.977, 23.142], [-10.156, 5.977, 23.142], [-12.985, 5.977, 23.142], [-15.814, 5.977, 23.142]]}, "run_times": ["search of a film's placings with PET-MAD (80 atoms): 110 s on 16 vCPUs (AMD EPYC).", "r²SCAN+rVV10 relaxation of a slab, 5 runs (32 to 80 atoms): 45 to 248 s each on 16 vCPUs (AMD EPYC, Intel Xeon).", "r²SCAN+rVV10 levels of a slab (80 atoms): 31 s on 16 vCPUs (AMD EPYC)."]}